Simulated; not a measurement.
{"formula": "CeScSb", "space_group": "I4/mmm", "property": "Bader charges", "method": {"name": "r²SCAN+rVV10, with Bader's analysis of the density", "program": "our DFT code", "known_error": "In our tests on over 100 crystals, our DFT code's and VASP's mean charges of an element differed by 0.01 e in the median, and by about 0.3 e at most, in perchlorates, where our DFT code's match a calculation with all the electrons."}, "notes": ["A Bader charge is not an oxidation state: in a salt it's usually smaller, and in an alloy it also counts how the atoms share the space.", "Our own script averages the atoms' charges, and gives any maximum of the density on a bond between two like atoms of a non-metal or metalloid to those atoms.", "Electrons between the atoms, as in an electride, count as an atom's unless the density has a maximum there.", "The values leave out spin–orbit coupling.", "The remaining notes are on the crystal's structure and ground state.", "r²SCAN leaves the 4f electron of trivalent Ce at the Fermi level, which can make an insulator a metal. A partly filled 4f shell has several states in r²SCAN, and a calculation can end in one that is up to 0.1 eV per atom above the lowest.", "r²SCAN+rVV10 can give a metal moments that are too large, or that the real one lacks, and can choose the wrong order."], "caution": "The crystal's structure or ground state is in some doubt; see the notes after the results.", "structure": {"cell": {"a": 4.446, "c": 16.945}, "sites": [["Ce", "4e", 0, 0, 0.1787], ["Sc", "4c", 0, 0.5, 0], ["Sb", "4e", 0, 0, 0.3768]], "relaxed_in": "r²SCAN+rVV10", "starting_structure": "a calculated one from the Materials Project"}, "values": {"mean_charges_e": {"Ce": 1.17, "Sc": 0.87, "Sb": -2.03}, "mean_basin_volumes_Å3": {"Ce": 26.3, "Sc": 17.6, "Sb": 39.9}}, "ground_state": {"method": "r²SCAN+rVV10", "program": "our DFT code", "energy_above_hull_meV_per_atom": 0, "magnetic_order": "ferromagnetic"}, "notes_on_the_results": {"notes": ["The remaining notes are on the crystal's structure and ground state.", "An estimate puts this formula's other structure higher. It rests on a stored DFT result in our DFT code's r²SCAN, shifted by a fit to the scale of our DFT code's r²SCAN+rVV10. Only the shift depends on a structure that a learned potential relaxed.", "A further run with spin–orbit coupling ended with markedly other moments than the ground state's, which may or may not be the coupling's doing."]}, "run_times": {"this_property": ["Our DFT code, r²SCAN+rVV10 single point with Bader charges (6 atoms, 512 k-points, spin-polarised): 2.2 min on 4 vCPUs (AMD EPYC)."]}}